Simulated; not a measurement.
{"formula": "Ag2Si2O5", "space_group": "Pbcn", "property": "band gap under pressure", "method": {"name": "r²SCAN, from cells of slightly less and more volume with the shape and atoms relaxed, at 0 K", "program": "dft", "known_error": "In our tests of r²SCAN on nine mostly stiff crystals without moments, the gap's dE/d ln V was on average 1.0 eV from the measured one and its dE/dP 7 meV per GPa, though a soft crystal's error per GPa can be many times that."}, "notes": ["The remaining notes are on the crystal's structure and ground state.", "r²SCAN puts Cu's and Ag's filled d levels too high, so such a compound's gap is typically 0.8 to 1.5 eV too narrow, and can close."], "caution": "Some of these results are doubtful; see the notes after them.", "values": {"gap_slope_with_pressure_meV_per_GPa": 18.5, "gap_slope_with_log_volume_eV": -1.05, "least_direct_gap_slope_with_log_volume_eV": null, "hydrostatic_bulk_modulus_GPa": 56.8}, "structure": {"cell": {"a": 6.337, "b": 4.922, "c": 16.201}, "sites": [["Ag", "8d", 0.1163, 0.2285, 0.0384], ["Si", "8d", 0.1076, 0.2352, 0.8381], ["O", "4c", 0, 0.7037, 0.25], ["O", "8d", 0.0453, 0.3041, 0.586], ["O", "8d", 0.1751, 0.0855, 0.3434]], "relaxed_in": "r²SCAN", "starting_structure": "a calculated one from the Materials Cloud three-dimensional crystals database, as copied in the data set Massive Atomic Diversity"}, "ground_state": {"method": "r²SCAN", "program": "dft", "energy_above_hull_meV_per_atom": 40, "band_gap_eV": 1.68, "magnetic_order": "none"}, "notes_on_the_results": {"notes": ["With 2% less and more volume (steps of 0.02 in ln V), and the shape and atoms relaxed, the pressure changes by +1.16 and −1.11 GPa, which is a bulk modulus of 56.8 GPa. Each 1% of volume changes a by 0.97%, b by 0.32% and c by −0.29%.", "The r²SCAN gap changes by +21 meV when squeezed and by −21 meV when stretched, so dE/d ln V is −1.05 eV and dE/dP is 18.5 meV per GPa.", "The least direct gap changes by −57 meV when squeezed and by +8 meV when stretched. Those make no single slope. The squeezed side alone gives a dE/d ln V of 2.83 eV and the stretched side 0.39, and neither counts as a result.", "A small strain leads to a lower energy, so the structure may be unstable, and these results are for it with its symmetry kept."]}, "run_times": {"this_property": ["r²SCAN relaxation in a fixed cell, 8 runs (36 atoms, 80 k-points): from 30 s (4 steps) to 45 s (6 steps) on 16 vCPUs (AMD EPYC), summing to 4.8 min.", "r²SCAN single point with band energies, 3 runs (36 atoms, 24 k-points, bands at 40 k-points): 16 to 18 s each on 16 vCPUs (AMD EPYC), summing to 50 s.", "Together these used 90 vCPU-minutes."]}}